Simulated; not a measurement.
{"material": "amorphous SiO₂/largely crystalline HfO₂ with an oxide layer of 75% Ca and 25% Nb", "family": "dipole layers between amorphous silica and largely crystalline hafnia", "design": {"dopant": "Nb", "codopant": "Ca", "share": 75}, "added_cations_1e14_per_cm2": {"Ca": 5.44, "Nb": 1.81}, "method": "Learned potentials made this structure. NEP89 quenched the two films, and PET-MAD relaxed them, and then, with every mass set to 25 u, melted the middle of the stack at 5000 K, held it at 3200 K for 4.5 ps, cooled it to 1400 K in 9 ps and then to 100 K, and relaxed it. r²SCAN at 500 eV (PAW, Γ point, dipole correction) then relaxed it for up to 12 steps, towards 0.12 eV/Å. Atoms tagged 0 stayed where the potentials put them, and those tagged 2 moved as one body. The undoped stacks' and crystalline oxides' values were calculated beforehand in the DFT code, with the same PAW files. A threshold shift is the vacuum step of a blank, which is the same stack with a layer of HfO₂, less this stack's.", "check_against_measurements": "This method missed its check: for six elements, differences between mean shifts were 0.32 V off, where 0.25 was allowed and predicting no change gives 0.44. That supports a large change's direction, and not its size. The other quantities are unchecked. No measured shift was compared for Ca. No measured shift was compared for Nb.", "limits": "There is no silicon channel, gate metal or fixed charge, and the layer was put at the interface by hand. The potentials have no explicit long-range electrostatics. PET-MAD's energies favour large dipoles more than r²SCAN's do, so it probably exaggerates differences between layers. The slab's free faces can set its gap. The melt's height is fixed by an assumed volume for each oxide, which the added thickness mostly repeats.", "note": "This is one small glass. Its step scatters from glass to glass by 0.6 to 1.2 V, depending on the layer, so only the mean of many is a prediction. A state's shares are as the DFT code divides it among the atoms, and another division would give other shares.", "zero_of_the_shifts": "The blank only adds HfO₂ to HfO₂, which should shift nothing, yet its vacuum step lies 0.26 ± 0.05 V from that of the stack with no layer, for an unknown cause. So the zero of these shifts is unsure by about that much, and those from the blank were mostly more negative than the measured ones.", "threshold_shift_of_all_cells_V": {"mean": -0.777, "standard_error": 0.077, "cells": 128, "mean_from_the_stack_with_no_layer": -0.513}, "r2SCAN": {"vacuum_step_hafnia_less_silica_eV": 0.425, "slab_gap_eV": 3.802, "highest_filled_state_shares": {"O": 0.95, "Si": 0.0, "Hf": 0.05, "Ca": 0.0, "Nb": 0.0}, "lowest_empty_state_shares": {"O": 0.34, "Si": 0.0, "Hf": 0.05, "Ca": 0.03, "Nb": 0.58}, "threshold_shift_V": -1.309, "largest_force_left_eV_per_angstrom": 0.724, "dopants": {"Ca": {"effective_coordination_number": 3.97, "oxygen_bond_angstrom": 2.28, "share_of_its_oxygens_on_Si": 0.62, "share_of_its_oxygens_on_Hf": 0.29}, "Nb": {"effective_coordination_number": 4.41, "oxygen_bond_angstrom": 1.901, "share_of_its_oxygens_on_Si": 0.2, "share_of_its_oxygens_on_Hf": 0.6}}, "Si_O_Si_bridges": 41, "oxygens_on_one_Si": 13, "O_O_bonds": 0}, "structure_from_the_learned_potentials": {"cell_angstrom": [10.5, 10.5, 29.0], "elements": "O Si O O O O Si O O O Si O O Si O O Si Si Si O O Si O O O Si Si O Si O O O Si O O Si Si O O Si O Si O Si O O O O Si Si O O Si O O Si O O Si O O O O O O O Si O O O Si O O O Hf O O O O O Hf O O Hf O O Hf O O O Hf O O O Hf O O O Hf O Hf O O O O O O O O O O O Hf O O Hf Hf Hf O O Hf O O Hf Hf Hf Hf Hf Hf Hf O O O Hf Hf Hf O O O O O O Hf O Ca Ca O Nb O O O O O Nb Ca O Ca Ca O O O O Ca", "tags": "0100100010110011011101001011001101001001100010000001001000010111011011111122122211121122122121122121112221121222221121222221212221111111211112121111111111111111111", "positions_angstrom": [[7.891, 5.193, 6.426], [9.195, 1.409, 10.736], [6.822, 0.282, 8.155], [1.609, 0.13, 8.106], [2.07, 1.337, 10.29], [0.536, 1.276, 5.984], [8.693, 3.921, 7.09], [8.406, 7.182, 8.127], [4.522, 0.778, 14.851], [0.491, 7.145, 8.019], [8.539, 5.096, 10.05], [7.87, 1.886, 9.941], [2.058, 3.404, 5.476], [9.74, 7.282, 9.065], [9.843, 6.092, 10.128], [2.082, 4.942, 9.502], [4.563, 2.6, 8.364], [0.891, 1.719, 16.689], [4.439, 7.721, 12.925], [7.261, 6.102, 10.255], [5.439, 8.671, 7.859], [9.63, 9.032, 11.421], [3.94, 5.146, 5.337], [1.858, 6.798, 5.746], [3.864, 9.133, 12.202], [4.308, 0.776, 6.035], [9.412, 3.726, 12.632], [8.89, 10.454, 11.329], [6.03, 9.64, 9.009], [7.02, 7.79, 5.953], [6.287, 10.206, 12.558], [3.934, 1.114, 12.034], [7.302, 1.797, 8.421], [9.98, 8.668, 9.834], [4.41, 7.724, 5.591], [0.564, 7.515, 6.423], [7.07, 7.512, 11.062], [9.622, 7.086, 5.795], [4.414, 2.258, 5.287], [3.183, 2.275, 11.134], [9.748, 2.229, 12.019], [1.221, 1.483, 8.908], [6.127, 2.892, 8.462], [3.434, 6.524, 6.073], [1.542, 2.067, 15.261], [3.928, 3.719, 7.41], [5.436, 10.142, 5.678], [4.317, 1.161, 7.627], [8.194, 6.815, 6.546], [3.628, 3.622, 5.821], [8.135, 2.38, 7.137], [0.509, 9.118, 12.197], [0.884, 2.815, 6.405], [3.536, 6.479, 7.683], [10.218, 1.382, 9.454], [1.424, 10.497, 6.484], [8.848, 4.271, 8.65], [2.868, 0.084, 5.748], [5.616, 8.594, 6.242], [8.52, 4.238, 11.367], [0.703, 9.109, 6.165], [5.868, 7.38, 12.132], [2.611, 3.327, 12.124], [4.97, 10.272, 10.088], [10.112, 3.799, 6.316], [4.088, 2.744, 9.883], [2.611, 6.288, 8.981], [1.507, 2.741, 7.921], [3.356, 6.608, 12.961], [6.924, 8.671, 9.946], [4.956, 10.351, 11.765], [10.317, 0.537, 16.594], [10.009, 8.545, 19.874], [4.783, 8.875, 17.796], [10.065, 0.579, 22.184], [8.318, 9.963, 21.897], [10.18, 0.815, 19.928], [6.566, 9.641, 23.709], [8.316, 7.239, 21.705], [8.313, 1.99, 21.697], [9.957, 4.82, 18.284], [3.097, 8.583, 19.776], [9.81, 5.06, 16.128], [4.814, 8.494, 23.286], [10.026, 6.065, 20.005], [8.208, 0.836, 18.222], [1.314, 8.495, 23.29], [1.314, 4.717, 21.899], [4.838, 0.865, 17.927], [4.814, 9.964, 21.894], [8.314, 3.24, 23.283], [6.549, 3.337, 19.886], [8.315, 4.714, 21.897], [0.576, 3.122, 17.514], [8.3, 7.451, 19.571], [3.066, 1.948, 23.653], [3.069, 7.199, 23.662], [8.261, 6.09, 18.064], [6.565, 5.828, 22.188], [3.081, 0.829, 20.041], [9.896, 10.001, 18.33], [4.917, 3.556, 18.046], [4.812, 4.716, 21.898], [6.561, 7.2, 23.657], [6.564, 1.948, 23.651], [3.098, 6.119, 20.042], [2.926, 3.404, 19.53], [4.811, 7.241, 21.702], [6.524, 8.601, 19.743], [4.812, 1.99, 21.697], [10.061, 1.947, 23.656], [1.314, 9.965, 21.896], [3.064, 0.579, 22.182], [1.311, 7.243, 21.707], [3.105, 4.416, 16.272], [8.304, 2.265, 19.598], [8.316, 8.493, 23.288], [3.221, 4.924, 18.161], [3.063, 9.641, 23.71], [1.311, 1.992, 21.7], [4.813, 3.24, 23.283], [10.066, 9.64, 23.713], [10.062, 7.198, 23.665], [1.283, 7.438, 19.573], [10.064, 5.83, 22.191], [1.294, 2.26, 19.605], [1.313, 3.243, 23.285], [6.566, 0.577, 22.182], [3.063, 5.831, 22.19], [6.61, 10.057, 18.303], [8.321, 8.82, 17.984], [4.879, 6.114, 18.081], [6.446, 0.812, 20.037], [6.581, 4.775, 18.393], [4.805, 7.457, 19.581], [4.805, 2.157, 19.549], [6.564, 4.389, 23.711], [6.563, 6.071, 20.058], [8.431, 7.982, 11.915], [10.114, 3.402, 19.847], [6.596, 9.895, 16.157], [10.064, 4.388, 23.713], [3.042, 9.993, 18.317], [3.062, 4.389, 23.713], [2.11, 9.408, 10.611], [7.321, 8.841, 14.063], [8.38, 3.732, 13.906], [8.14, 5.076, 15.283], [0.184, 4.591, 13.03], [1.228, 8.997, 18.164], [6.597, 4.533, 16.183], [2.915, 9.759, 16.187], [2.66, 7.474, 9.984], [4.765, 9.687, 15.74], [1.26, 4.339, 15.102], [1.894, 1.183, 17.896], [1.91, 5.399, 11.744], [2.37, 0.435, 14.108], [8.279, 3.599, 18.082], [4.972, 8.299, 14.399], [7.875, 6.7, 14.59], [1.322, 5.899, 18.134], [4.74, 2.927, 15.934]]}, "structure_after_r2SCAN": {"cell_angstrom": [10.5, 10.5, 29.0], "elements": "O Si O O O O Si O O O Si O O Si O O Si Si Si O O Si O O O Si Si O Si O O O Si O O Si Si O O Si O Si O Si O O O O Si Si O O Si O O Si O O Si O O O O O O O Si O O O Si O O O Hf O O O O O Hf O O Hf O O Hf O O O Hf O O O Hf O O O Hf O Hf O O O O O O O O O O O Hf O O Hf Hf Hf O O Hf O O Hf Hf Hf Hf Hf Hf Hf O O O Hf Hf Hf O O O O O O Hf O Ca Ca O Nb O O O O O Nb Ca O Ca Ca O O O O Ca", "tags": "0100100010110011011101001011001101001001100010000001001000010111011011111122122211121122122121122121112221121222221121222221212221111111211112121111111111111111111", "positions_angstrom": [[7.891, 5.193, 6.426], [9.154, 1.309, 10.713], [6.822, 0.282, 8.155], [1.609, 0.13, 8.106], [2.096, 1.331, 10.299], [0.536, 1.276, 5.984], [8.693, 3.921, 7.09], [8.406, 7.182, 8.127], [3.92, 0.174, 14.699], [0.491, 7.145, 8.019], [8.469, 5.09, 10.019], [7.868, 1.858, 9.924], [2.058, 3.404, 5.476], [9.74, 7.282, 9.065], [9.772, 6.089, 10.139], [2.118, 5.228, 9.7], [4.563, 2.6, 8.364], [0.368, 0.208, 16.369], [4.188, 7.761, 12.67], [7.168, 6.047, 10.153], [5.439, 8.671, 7.859], [9.403, 8.89, 11.456], [3.94, 5.146, 5.337], [1.858, 6.798, 5.746], [3.72, 9.278, 12.092], [4.308, 0.776, 6.035], [9.145, 3.575, 12.601], [8.806, 10.361, 11.297], [6.03, 9.64, 9.009], [7.02, 7.79, 5.953], [6.237, 9.95, 12.583], [4.253, 1.315, 11.978], [7.302, 1.797, 8.421], [9.943, 8.631, 9.894], [4.41, 7.724, 5.591], [0.564, 7.515, 6.423], [6.867, 7.442, 10.941], [9.622, 7.086, 5.795], [4.414, 2.258, 5.287], [3.232, 2.279, 11.147], [9.666, 2.126, 11.984], [1.221, 1.483, 8.908], [6.127, 2.892, 8.462], [3.434, 6.524, 6.073], [0.976, 0.586, 14.937], [3.928, 3.719, 7.41], [5.436, 10.142, 5.678], [4.317, 1.161, 7.627], [8.194, 6.815, 6.546], [3.628, 3.622, 5.821], [8.135, 2.38, 7.137], [0.237, 8.865, 12.313], [0.884, 2.815, 6.405], [3.536, 6.479, 7.683], [10.23, 1.28, 9.469], [1.424, 10.497, 6.484], [8.848, 4.271, 8.65], [2.868, 0.084, 5.748], [5.616, 8.594, 6.242], [8.409, 4.18, 11.289], [0.703, 9.109, 6.165], [5.502, 7.248, 11.764], [2.604, 3.284, 12.166], [5.029, 10.298, 10.086], [10.112, 3.799, 6.316], [4.012, 2.834, 9.838], [2.736, 6.489, 9.069], [1.507, 2.741, 7.921], [2.826, 6.948, 12.673], [6.952, 8.64, 9.872], [4.969, 10.367, 11.77], [9.869, -1.061, 16.169], [9.627, 7.05, 19.572], [4.448, 7.497, 17.862], [9.65, -0.937, 21.88], [7.902, 8.447, 21.594], [9.861, -0.726, 19.672], [6.15, 8.125, 23.405], [7.901, 5.723, 21.401], [7.898, 0.473, 21.394], [9.558, 3.331, 17.972], [2.617, 7.067, 19.573], [9.532, 3.791, 15.933], [4.399, 6.977, 22.982], [9.549, 4.551, 19.692], [7.91, -0.624, 18.042], [0.899, 6.979, 22.986], [0.899, 3.2, 21.596], [4.289, -0.541, 17.58], [4.399, 8.448, 21.591], [7.899, 1.724, 22.98], [6.045, 1.881, 19.53], [7.9, 3.198, 21.594], [0.074, 1.593, 17.201], [7.911, 5.969, 19.291], [2.651, 0.432, 23.35], [2.654, 5.683, 23.358], [7.849, 4.706, 17.62], [6.15, 4.312, 21.885], [2.672, -0.658, 19.727], [9.555, 8.512, 18.066], [4.497, 2.125, 17.557], [4.397, 3.2, 21.595], [6.146, 5.684, 23.353], [6.149, 0.432, 23.348], [2.702, 4.606, 19.738], [2.513, 1.885, 19.142], [4.396, 5.724, 21.398], [6.221, 7.103, 19.6], [4.397, 0.474, 21.394], [9.646, 0.431, 23.353], [0.899, 8.449, 21.593], [2.649, -0.937, 21.879], [0.896, 5.726, 21.404], [2.599, 3.274, 15.911], [7.843, 0.854, 19.322], [7.901, 6.976, 22.984], [2.814, 3.494, 17.862], [2.648, 8.125, 23.406], [0.896, 0.476, 21.396], [4.398, 1.724, 22.98], [9.651, 8.123, 23.409], [9.647, 5.681, 23.362], [0.883, 5.917, 19.29], [9.649, 4.314, 21.888], [0.842, 0.745, 19.317], [0.898, 1.726, 22.982], [6.151, -0.939, 21.878], [2.648, 4.314, 21.887], [6.266, 8.564, 18.149], [7.928, 7.375, 17.724], [4.442, 4.704, 17.805], [5.983, -0.632, 19.71], [6.114, 3.348, 18.036], [4.418, 6.031, 19.327], [4.339, 0.754, 19.2], [6.149, 2.872, 23.408], [6.203, 4.571, 19.719], [8.2, 7.835, 11.892], [9.687, 1.894, 19.549], [6.241, 8.965, 16.088], [9.649, 2.872, 23.41], [2.62, 8.468, 18.114], [2.647, 2.872, 23.41], [1.864, 9.466, 10.672], [7.118, 8.282, 14.172], [8.012, 3.415, 13.724], [7.812, 4.45, 15.404], [-0.057, 4.343, 13.086], [0.85, 7.423, 17.813], [6.197, 3.596, 15.867], [2.717, 8.397, 15.963], [2.839, 7.908, 9.696], [4.39, 9.269, 15.688], [0.797, 2.911, 14.784], [1.296, -0.412, 17.619], [1.632, 5.235, 11.91], [1.518, -1.454, 14.169], [7.825, 2.195, 17.788], [4.815, 8.003, 14.138], [7.705, 6.142, 14.808], [0.906, 4.376, 17.913], [4.426, 2.359, 15.156]]}, "run_times": ["melt and quench of 2 cells with the learned potential PET-MAD, 64 runs (163 atoms): 3,437 to 7,328 s each on 4 vCPUs (AMD EPYC).", "r²SCAN relaxation, 128 runs (163 atoms): 124 to 927 s each on 16 vCPUs (AMD EPYC, Intel Xeon).", "HSE06 single point, 4 runs (163 atoms): 582 to 1,084 s each on 16 vCPUs (AMD EPYC, Intel Xeon)."]}